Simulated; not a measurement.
{"formula": "PaBrCl4", "space_group": "Pnnm", "property": "relaxed structure and formation energy", "method": {"name": "r²SCAN+rVV10", "program": "dft", "known_error": "On compounds of Pa to Cm in our tests, with or without rVV10, it missed over 50 measured formation enthalpies by 0.07 to 0.08 eV per atom and 147 volumes by 2.2% on average. Its competing phases and elements may have used any of our builds. Put on one zero, their energies agreed within 0.13 meV per atom in nine of ten, but about one magnetic run in fifty ended in another state."}, "notes": ["The values with spin–orbit coupling rest on a further run, with no atom moved. All the others leave it out. With Pa to Cm we haven't tested the coupling's effect on the formation energy against measurement, and it can differ much between functionals and between programs.", "The hull is built from a list of measured and predicted phases of these elements, in the same method. Most of those were relaxed by a learned potential and then loosely by DFT, which in a few left the potential's cell as it was.", "In our tests the cohesive energies of Th to Cm missed by up to 1 eV per atom.", "A label such as Cl1 counts that element's sites, in the structure's order.", "Our list of phases has no other structure of this formula, so none was compared.", "Few compounds of Pa have been made, so a missing competing phase is likelier than usual.", "Protactinium has no stable isotope, so this crystal is radioactive.", "Where empty 5f levels set the gap, that in r²SCAN+rVV10 can be far narrower than a hybrid functional's, and we haven't tested it against measurement.", "With spin–orbit coupling a gap in r²SCAN+rVV10 is usually too narrow, so it needn't be nearer the real one than the gap without."], "values": {"formation_energy_eV_per_atom": -1.964, "energy_above_hull_meV_per_atom": 76, "cohesive_energy_eV_per_atom": 4.23, "band_gap_eV": 2.72, "gap_is_direct": true, "least_direct_gap_eV": 2.72, "density_g_per_cm3": 3.49, "volume_Å3_per_atom": 35.88, "magnetic_order": "none", "formation_energy_with_spin_orbit_eV_per_atom": -1.975, "band_gap_with_spin_orbit_eV": 2.51, "least_direct_gap_with_spin_orbit_eV": 2.51, "dimensions_of_bonding": 1, "is_polar": false, "nearest_neighbours_Å": {"Pa–Cl": 2.49, "Pa–Br": 2.86}, "neighbours": {"Pa": "4 Cl at 2.49 Å and 2 Br at 2.86 Å [PaCl₄Br₂ octahedron]", "Br": "2 Pa at 2.86 Å (180° apart)", "Cl1": "1 Pa at 2.49 Å", "Cl2": "1 Pa at 2.49 Å"}, "lowest_mixture_of_other_formulas": [{"formula": "PaCl5", "space_group": "C2/c", "share_of_atoms": 0.8, "formation_energy_eV_per_atom": -2.158, "structure_is_from": "the Materials Project"}, {"formula": "PaBr5", "space_group": "P2_1/c", "share_of_atoms": 0.2, "formation_energy_eV_per_atom": -1.562, "structure_is_from": "the Materials Project"}], "energy_above_that_mixture_meV_per_atom": 76}, "structure": {"cell": {"a": 6.904, "b": 10.916, "c": 5.714}, "sites": [["Pa", "2a", 0, 0, 0], ["Br", "2b", 0, 0, 0.5], ["Cl", "4g", 0.1791, 0.1982, 0], ["Cl", "4g", 0.3132, 0.8875, 0]], "relaxed_in": "r²SCAN+rVV10", "before_relaxation": {"source": "a calculated one from the Alexandria database", "space_group": "P2_1/c", "cell": {"a": 5.74, "b": 7.54, "c": 13.599, "beta": 114.49}, "sites": [["Pa", "2a", 0, 0, 0], ["Br", "2b", 0.5, 0, 0], ["Cl", "4e", 0.0934, 0.2072, 0.5947], ["Cl", "4e", 0.1751, 0.6555, 0.6785]]}}, "notes_on_the_results": {"notes": ["DFT reaches this structure both by itself and after a learned potential has taken the relaxation's first steps. No distortion of lower symmetry was looked for, except any that an order of spins or orbitals brings, so the crystal may be unstable against one.", "The crystal's relaxation began in space group P2_1/c with 12 atoms in the primitive cell, and ended within 0.03 Å of the higher symmetry of space group Pnnm.", "Through its 2 Br and 4 Cl, Pa shares corners with 2 Pa (Pa–Br–Pa 180°).", "The strongest bonds, judged by their lengths, form chains, and the shortest contact between those is Cl–Cl at 3.53 Å.", "The formation energy is relative to tetragonal Pa, solid Br₂ and Cl₂ molecules.", "No moments survive from a start with parallel spins.", "The band gap is direct, at the zone-boundary point k = (0.5, 0, 0.5). The conduction bands are as low at the zone-boundary point k = (0, 0.5, 0.5), to within 0.01 eV. Here k is in the reciprocal axes of the conventional cell."]}, "run_times": {"relaxation_and_ground_state": ["The learned potential PET-MAD, first guess at the structure, which DFT may not use (12 atoms): 10 s on 4 vCPUs (Intel Xeon).", "r²SCAN+rVV10 single point, 3 runs (12 atoms): from 12 s (18 k-points) to 58 s (24 k-points, spin-polarised) on 4 vCPUs (Intel Xeon), summing to 2.1 min.", "r²SCAN+rVV10 relaxation, 3 runs (12 atoms): from 7 s (108 k-points, 2 steps) to 12 s (24 k-points, 8 steps) on 16 vCPUs, summing to 30 s.", "r²SCAN+rVV10 relaxation (12 atoms, 12 k-points, 6 steps): 34 s on 4 vCPUs (Intel Xeon).", "r²SCAN+rVV10 single point with band energies (12 atoms, 24 k-points, bands at 53 k-points): 8 s on 16 vCPUs (Intel Xeon).", "r²SCAN+rVV10 single point with band energies (12 atoms, 24 k-points, bands at 17 k-points): 18 s on 4 vCPUs (Intel Xeon).", "r²SCAN+rVV10+SOC single point with band energies, 2 runs (12 atoms, 18 k-points): 9 s (with a search for the band edges over many further k-points) and 15 s (bands at 12 k-points) on 16 vCPUs.", "Together these used 29 vCPU-minutes."]}}